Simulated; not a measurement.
{"formula": "LiTi3S6", "space_group": "P-3m1", "property": "shifts of the vibrations at Γ with pressure", "method": {"name": "harmonic modes at Γ, from force constants by displacements in r²SCAN+rVV10, in cells with 2% less and more volume, with the shape and atoms relaxed", "program": "The DFT code, with our own scripts for the modes and their slopes", "known_error": "In our only test on a metal, Sb, the slope was nearly twice the measured one, while in 14 insulators without moments, half of 62 measured slopes, all under 10 cm⁻¹ per GPa, were met within 0.4."}, "notes": ["A Grüneisen parameter is −d ln ν/d ln V, and a slope is that times the frequency over the bulk modulus, both at zero pressure and 0 K.", "Under 50 cm⁻¹ neither a Grüneisen parameter nor a slope counts as a value, since a small error in the forces can change them much.", "In our tests, two codes' Grüneisen parameters differed by up to 0.15 for lines above 170 cm⁻¹, and mostly by up to 0.4 for those from 90 to 150, and none under 90 was compared. For a line near 90 cm⁻¹ that pressure softens fast, they were −5.9 and −4.4.", "In our tests on 20 non-magnetic metals in r²SCAN, 1.5 times the k-points along each axis changed the highest line's Grüneisen parameter by 3% or less in 18, and by 10 and 14% in the other two.", "The k-points can move a metal's low modes far: in our tests a denser mesh raised one by half in one metal, and made a large imaginary one real in another."], "caution": "Some of these results are doubtful; see the notes after them.", "structure": {"cell": {"a": 3.414, "c": 17.627}, "sites": [["Li", "1a", 0, 0, 0], ["Ti", "1b", 0, 0, 0.5], ["Ti", "2c", 0, 0, 0.1774], ["S", "2d", "1/3", "2/3", 0.092], ["S", "2d", "1/3", "2/3", 0.4203], ["S", "2d", "1/3", "2/3", 0.7446]], "relaxed_in": "r²SCAN+rVV10", "starting_structure": "a calculated one from the Materials Project"}, "values": {"highest_mode_slope_cm-1_per_GPa": 5.0, "highest_mode_gruneisen_parameter": 0.49, "least_gruneisen_parameter_of_modes_from_50_cm-1": 0.47, "modes": [{"frequency_cm-1": 33, "symmetry": "Eu", "allowed_in": "infrared", "gruneisen_parameter": null, "slope_cm-1_per_GPa": null, "kinetic_energy_and_motion": "S 55%, Ti 44%"}, {"frequency_cm-1": 52, "symmetry": "Eg", "allowed_in": "Raman", "gruneisen_parameter": 2.5, "slope_cm-1_per_GPa": 3.1, "kinetic_energy_and_motion": "S 53%, Ti 47%"}, {"frequency_cm-1": 62, "symmetry": "A2u", "allowed_in": "infrared", "gruneisen_parameter": 8.0, "slope_cm-1_per_GPa": 11.6, "kinetic_energy_and_motion": "S 56%, Ti 43%"}, {"frequency_cm-1": 90, "symmetry": "A1g", "allowed_in": "Raman", "gruneisen_parameter": 2.2, "slope_cm-1_per_GPa": 4.7, "kinetic_energy_and_motion": "S 55%, Ti 45%"}, {"frequency_cm-1": 157, "symmetry": "Eu", "allowed_in": "infrared", "gruneisen_parameter": 2.5, "slope_cm-1_per_GPa": 9.2, "kinetic_energy_and_motion": "Ti 56%, S 44%; stretches Ti–S"}, {"frequency_cm-1": 196, "symmetry": "Eu", "allowed_in": "infrared", "gruneisen_parameter": 1.26, "slope_cm-1_per_GPa": 5.8, "kinetic_energy_and_motion": "Li 46%, S 39%, Ti 15%"}, {"frequency_cm-1": 238, "symmetry": "Eg", "allowed_in": "Raman", "gruneisen_parameter": 0.85, "slope_cm-1_per_GPa": 4.7, "kinetic_energy_and_motion": "S 83%, Ti 17%; stretches Ti–S"}, {"frequency_cm-1": 246, "symmetry": "Eg", "allowed_in": "Raman", "gruneisen_parameter": 0.58, "slope_cm-1_per_GPa": 3.4, "kinetic_energy_and_motion": "S 83%, Ti 17%; stretches Ti–S"}, {"frequency_cm-1": 248, "symmetry": "Eu", "allowed_in": "infrared", "gruneisen_parameter": 0.83, "slope_cm-1_per_GPa": 4.8, "kinetic_energy_and_motion": "S 61%, Ti 39%; stretches Ti–S"}, {"frequency_cm-1": 248, "symmetry": "Eg", "allowed_in": "Raman", "gruneisen_parameter": 0.67, "slope_cm-1_per_GPa": 3.9, "kinetic_energy_and_motion": "S 81%, Ti 19%; stretches Ti–S"}, {"frequency_cm-1": 269, "symmetry": "Eu", "allowed_in": "infrared", "gruneisen_parameter": 1.56, "slope_cm-1_per_GPa": 9.8, "kinetic_energy_and_motion": "Li 51%, S 45%; stretches Li–S"}, {"frequency_cm-1": 325, "symmetry": "A2u", "allowed_in": "infrared", "gruneisen_parameter": 0.5, "slope_cm-1_per_GPa": 3.8, "kinetic_energy_and_motion": "S 91%"}, {"frequency_cm-1": 336, "symmetry": "A1g", "allowed_in": "Raman", "gruneisen_parameter": 0.47, "slope_cm-1_per_GPa": 3.7, "kinetic_energy_and_motion": "S 100%"}, {"frequency_cm-1": 346, "symmetry": "A1g", "allowed_in": "Raman", "gruneisen_parameter": 0.63, "slope_cm-1_per_GPa": 5.1, "kinetic_energy_and_motion": "S 100%"}, {"frequency_cm-1": 351, "symmetry": "A2u", "allowed_in": "infrared", "gruneisen_parameter": 1.57, "slope_cm-1_per_GPa": 12.9, "kinetic_energy_and_motion": "Li 84%; stretches Li–S"}, {"frequency_cm-1": 393, "symmetry": "A2u", "allowed_in": "infrared", "gruneisen_parameter": 0.61, "slope_cm-1_per_GPa": 5.6, "kinetic_energy_and_motion": "Ti 56%, S 43%; stretches Ti–S"}, {"frequency_cm-1": 430, "symmetry": "A2u", "allowed_in": "infrared", "gruneisen_parameter": 0.51, "slope_cm-1_per_GPa": 5.1, "kinetic_energy_and_motion": "Ti 56%, S 40%; stretches Ti–S"}, {"frequency_cm-1": 434, "symmetry": "A1g", "allowed_in": "Raman", "gruneisen_parameter": 0.49, "slope_cm-1_per_GPa": 5.0, "kinetic_energy_and_motion": "Ti 55%, S 45%; stretches Ti–S"}], "bulk_modulus_GPa": 43, "percent_change_of_axes_for_1_percent_of_volume": {"a": 0.18, "c": 0.64}}, "ground_state": {"method": "r²SCAN+rVV10", "program": "dft", "energy_above_hull_meV_per_atom": 18, "magnetic_order": "none"}, "notes_on_the_results": {"notes": ["If it's really a metal, free electrons largely hide the infrared lines.", "A separate calculation of its harmonic spectrum, by frozen waves, found no imaginary mode at its own wavevectors.", "The remaining notes are on the crystal's structure and ground state.", "The crystal's relaxation moved far from the starting structure.", "The crystal lies 18 meV per atom above another structure of this formula, one built by analogy with a form of Ti₃RuS₆, in space group R-3."]}, "run_times": {"this_property": ["r²SCAN+rVV10 relaxation in a fixed cell, 7 runs (10 atoms, 576 k-points): from 7 s (1 step) to 22 s (4 steps) on 16 vCPUs (Intel Xeon), summing to 1.7 min.", "r²SCAN+rVV10 finite-difference Γ-point phonons with their ground state, 3 runs (10 atoms, 576 k-points): 9.5 to 25 min each on 16 vCPUs (Intel Xeon), summing to 44 min.", "Together these used 12 vCPU-hours."]}}